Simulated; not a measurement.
{"formula": "Y2Ru5GeSi2", "space_group": "P4/mbm", "property": "band gap", "method": {"name": "HSE06, without phonons or spin–orbit coupling", "program": "dft", "known_error": "In our tests HSE06 closed several narrow gaps, of up to 0.3 eV, and an optical one of 0.75 eV. A zero can also be false where the real crystal has a lower symmetry."}, "values": {"band_gap_eV": 0.0}, "structure": {"cell": {"a": 9.931, "c": 3.181}, "sites": [["Y", "4g", 0.1732, 0.6732, 0], ["Ru", "2c", 0, 0.5, 0.5], ["Ru", "8j", 0.0667, 0.2053, 0.5], ["Ge", "2a", 0, 0, 0], ["Si", "4g", 0.3727, 0.8727, 0]], "relaxed_in": "r²SCAN", "starting_structure": "a calculated one from the Alexandria database"}, "ground_state": {"method": "r²SCAN", "program": "dft", "energy_above_hull_meV_per_atom": 55, "band_gap_eV": 0.0, "magnetic_order": "none"}, "run_times": {"this_property": ["HSE06 single point with band energies (20 atoms, 81 k-points, bands at 9 k-points): 2.2 min on 16 vCPUs (Intel Xeon)."]}}